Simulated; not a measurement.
{"formula": "Ca8Mn5Ti3O24", "space_group": "P4/mmm", "property": "Bader charges", "method": {"name": "r²SCAN+U (U = 1.7 eV on Mn and 1.4 eV on Ti), with Bader's analysis of the density", "program": "our DFT code", "known_error": "In our tests on over 100 crystals, our DFT code's and VASP's mean charges of an element differed by 0.01 e in the median, and by about 0.3 e at most, in perchlorates, where our DFT code's match a calculation with all the electrons."}, "notes": ["Sites are numbered by element in the order of the structure's list, and are given only where an element's atoms differ by 0.05 e or more.", "A Bader charge is not an oxidation state: in a salt it's usually smaller, and in an alloy it also counts how the atoms share the space.", "Our own script averages the atoms' charges, and gives any maximum of the density on a bond between two like atoms of a non-metal or metalloid to those atoms.", "The remaining notes are on the crystal's structure and ground state.", "In our tests on oxides, the gap in r²SCAN with a U missed measured ones by 0.5 eV on average, and was about as often too wide as too narrow.", "r²SCAN+U can choose the wrong magnetic order, or give one to a crystal that really has none."], "values": {"mean_charges_e": {"Ca": 1.64, "Mn": 2.05, "Ti": 2.38, "O": -1.27}, "charges_of_unlike_sites_e": {"O1": -1.24, "O2": -1.28, "O3": -1.28, "O4": -1.24, "O5": -1.28, "O6": -1.24, "O7": -1.33}, "mean_basin_volumes_Å3": {"Ca": 11.7, "Mn": 6.3, "Ti": 6.3, "O": 12.0}}, "structure": {"cell": {"a": 7.557, "c": 7.55}, "sites": [["Ca", "8r", 0.2481, 0.2481, 0.2442], ["Mn", "1a", 0, 0, 0], ["Mn", "1b", 0, 0, 0.5], ["Mn", "1c", 0.5, 0.5, 0], ["Mn", "2f", 0, 0.5, 0], ["Ti", "1d", 0.5, 0.5, 0.5], ["Ti", "2e", 0, 0.5, 0.5], ["O", "2g", 0, 0, 0.2486], ["O", "2h", 0.5, 0.5, 0.2446], ["O", "4i", 0, 0.5, 0.2446], ["O", "4l", 0.2495, 0, 0], ["O", "4m", 0.2456, 0, 0.5], ["O", "4n", 0.2496, 0.5, 0], ["O", "4o", 0.2494, 0.5, 0.5]], "relaxed_in": "r²SCAN+U (U = 1.7 eV on Mn and 1.4 eV on Ti)", "starting_structure": "a calculated one from the Materials Project"}, "ground_state": {"method": "r²SCAN+U", "program": "our DFT code", "energy_above_hull_meV_per_atom": 61, "magnetic_order": "ferrimagnetic"}, "run_times": {"this_property": ["Our DFT code, r²SCAN+U single point with Bader charges (40 atoms, 150 k-points, spin-polarised): 74 s on 16 vCPUs (AMD EPYC)."]}}